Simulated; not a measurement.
{"formula": "Sc2Zn3In3", "space_group": "Pm", "property": "relaxed structure and formation energy", "method": {"name": "r²SCAN", "program": "dft", "known_error": "On alloys and other crystals with few anions or none in our tests, it missed measured formation enthalpies by 0.05 eV per atom and volumes by 1.5% on average. Its competing phases and elements may have used any of our builds. Put on one zero, their energies agreed within 0.13 meV per atom in nine of ten, but about one magnetic run in fifty ended in another state."}, "notes": ["The hull is built from a list of measured and predicted phases of these elements, in the same method. Most of those were relaxed by a learned potential and then loosely by DFT, which in a few left the potential's cell as it was.", "In our tests the cohesive energies of 22 transition metals missed by 0.4 eV per atom on average, and a compound carries its elements' errors in proportion.", "The states at the Fermi level are averaged over about 0.1 eV.", "A label such as Sc1 counts that element's sites, in the structure's order.", "The formation energy is relative to hcp Sc (ferromagnetic in r²SCAN, unlike the real metal; the moments lower that metal by about 40 meV per Sc atom), hcp Zn and tetragonal In.", "Our list of phases has no other structure of this formula, so none was compared."], "structure": {"cell": {"a": 6.117, "b": 4.632, "c": 6.161, "beta": 117.28}, "sites": [["Sc", "1a", 0, 0, 0], ["Sc", "1b", 0.3195, 0.5, 0.6786], ["Zn", "1a", -0.002, 0, 0.4878], ["Zn", "1a", 0.4832, 0, 0.5216], ["Zn", "1b", 0.8548, 0.5, 0.1944], ["In", "1a", 0.5268, 0, 0.0237], ["In", "1b", 0.3334, 0.5, 0.1944], ["In", "1b", 0.8159, 0.5, 0.6551]], "relaxed_in": "r²SCAN", "before_relaxation": {"source": "a calculated one from the Open Quantum Materials Database", "space_group": "Pm", "cell": {"a": 6.146, "b": 4.782, "c": 6.169, "beta": 118.96}, "sites": [["Sc", "1a", 0, 0, 0], ["Sc", "1b", 0.3293, 0.5, 0.6621], ["Zn", "1a", 0.0016, 0, 0.4884], ["Zn", "1a", 0.4951, 0, 0.5075], ["Zn", "1b", 0.8467, 0.5, 0.1783], ["In", "1a", 0.5186, 0, 0.0075], ["In", "1b", 0.3341, 0.5, 0.1757], ["In", "1b", 0.8283, 0.5, 0.6517]]}}, "values": {"formation_energy_eV_per_atom": -0.31, "energy_above_hull_meV_per_atom": 76, "cohesive_energy_eV_per_atom": 2.77, "band_gap_eV": 0.0, "states_at_fermi_level_per_eV_per_atom": 0.33, "unenhanced_sommerfeld_coefficient_mJ_per_K2_per_mol_of_atoms": 0.78, "density_g_per_cm3": 6.75, "volume_Å3_per_atom": 19.4, "magnetic_order": "none", "dimensions_of_bonding": 3, "is_polar": true, "nearest_neighbours_Å": {"Zn–Zn": 2.82, "Sc–Zn": 2.86, "Zn–In": 2.93}, "neighbours": {"Sc1": "6 Zn at 2.93 to 3.22 Å and 6 In at 2.95 to 3.16 Å [anticuboctahedron]", "Sc2": "6 Zn at 2.86 to 3.36 Å and 6 In at 3.00 to 3.14 Å [anticuboctahedron]", "Zn1": "4 Zn (2 at 2.82, 1 at 2.88 and 1 at 3.25 Å), 4 Sc (2 at 2.91, 1 at 3.01 and 1 at 3.15 Å) and 4 In (2 at 2.95, 1 at 2.99 and 1 at 3.40 Å) [anticuboctahedron]", "Zn2": "4 Sc (2 at 2.86, 1 at 3.18 and 1 at 3.22 Å), 2 Zn at 2.88 and 3.25 Å and 6 In at 2.93 to 3.20 Å [anticuboctahedron]", "Zn3": "2 Zn at 2.82 Å, 6 In at 2.93 to 3.22 Å and 4 Sc (2 at 2.93, 1 at 3.03 and 1 at 3.36 Å) [anticuboctahedron]", "In1": "6 Zn at 2.93 to 3.40 Å, 4 Sc (1 at 2.96, 2 at 3.00 and 1 at 3.16 Å) and 2 In at 3.00 Å [anticuboctahedron]", "In2": "4 Zn (3 at 2.93 and 1 at 3.19 Å), 4 Sc (2 at 2.95, 1 at 3.02 and 1 at 3.14 Å) and 4 In (2 at 3.00, 1 at 3.01 and 1 at 3.38 Å) [anticuboctahedron]", "In3": "6 Zn (2 at 2.94, 3 at 2.95 and 1 at 3.22 Å), 4 Sc (2 at 2.99, 1 at 3.02 and 1 at 3.11 Å) and 2 In at 3.01 and 3.38 Å [anticuboctahedron]"}, "lowest_mixture_of_other_formulas": [{"formula": "ScZnIn", "space_group": "P6_3mc", "share_of_atoms": 0.36, "formation_energy_eV_per_atom": -0.479, "structure_is_from": "OQMD"}, {"formula": "ScIn3", "space_group": "Pm-3m", "share_of_atoms": 0.34, "formation_energy_eV_per_atom": -0.396, "structure_is_from": "the Materials Project"}, {"formula": "Sc3Zn17", "space_group": "Im-3", "share_of_atoms": 0.3, "formation_energy_eV_per_atom": -0.263, "structure_is_from": "the Materials Project"}], "energy_above_that_mixture_meV_per_atom": 76}, "notes_on_the_results": {"notes": ["DFT reaches this structure both by itself and after a learned potential has taken the relaxation's first steps. No distortion of lower symmetry was looked for, except any that an order of spins or orbitals brings, so the crystal may be unstable against one.", "No lower state came from starting with parallel or opposed spins."]}, "run_times": {"relaxation_and_ground_state": ["The learned potential PET-MAD, first guess at the structure, which DFT may not use (8 atoms): 11 s on 4 vCPUs (AMD EPYC).", "r²SCAN single point, 6 runs (8 atoms): from 14 s (60 k-points, spin-polarised) to 30 s (240 k-points, light settings) on 4 vCPUs, summing to 2.1 min.", "r²SCAN single point, 9 runs: from 7 s (8 atoms, 240 k-points, spin-polarised, light settings) to 15 s (16 atoms, 120 k-points, spin-polarised, light settings) on 16 vCPUs (AMD EPYC), summing to 92 s.", "r²SCAN relaxation, 2 runs (8 atoms): 22 s (252 k-points, 8 steps) and 26 s (576 k-points, 7 steps) on 16 vCPUs (AMD EPYC).", "r²SCAN relaxation (8 atoms, 90 k-points, 6 steps): 32 s on 4 vCPUs (Intel Xeon).", "r²SCAN single point with band energies (8 atoms, 308 k-points, bands at 416 k-points): 12 s on 16 vCPUs (AMD EPYC).", "Together these used 52 vCPU-minutes."]}}